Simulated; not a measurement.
{"material": "amorphous Sb₂₁Ga₆Te₇₃", "family": "chalcogenide glasses", "design": {"Ge": 0, "As": 0, "Sb": 21, "Si": 0, "Ga": 6, "chalcogens": {"Te": 100}}, "nominal_atomic_percent": {"Sb": 21, "Ga": 6, "Te": 73.0}, "method": "One small cell of this glass, which a learned potential quenched from the melt. r²SCAN-D3 in the DFT code relaxed the atoms without spin, in a cell whose volume the potential had set, and HSE06 was run on the result. A gap lies between a cell's highest filled and lowest empty levels at Γ. The gap without tail states leaves about four orbitals per hundred atoms out of each band. The formation energy is from the elements' crystals, with no correction. The quench is many orders of magnitude faster than any real melt's, and the glass has no hydrogen or pores, so a deposited film may be denser or lighter. This composition may crystallise or unmix when it is really melted. In tests r²SCAN-D3 lowered the potential's resting cells by 20 to 75 meV/atom, so the potential's structures are approximate. No glass with Sb and without Ge was compared with measurements. In such selenides this potential has given Sb four Se at 2.72 Å, where measured Ge–Ga–Sb–Se glasses have three at 2.58 Å, so this network may be its artefact.", "check_against_measurements": "None of these values has been checked against measurements.", "atoms_in_the_cell": {"Ga": 5, "Sb": 17, "Te": 59}, "shows_crystalline_order": false, "formation_energy_ev_per_atom": -0.019, "r2scan_gap_ev": 0.088, "r2scan_gap_without_tail_states_ev": 0.793, "hse06_gap_ev": 0.163, "hse06_gap_without_tail_states_ev": 1.046, "relaxation": {"converged": true, "steps": 19, "energy_change_ev": -2.072, "largest_force_left_ev_per_angstrom": 0.071}, "structure_from_the_learned_potential": {"cubic_cell_side_angstrom": 14.087, "positions_angstrom": {"Ga": [[11.704, 10.843, 5.443], [5.38, 6.811, 13.851], [9.426, 6.833, 0.938], [11.397, 2.54, 7.538], [5.527, 3.513, 6.042]], "Sb": [[0.4, 1.778, 12.902], [3.417, 10.943, 7.73], [8.903, 10.98, 0.812], [6.031, 14.0, 8.229], [0.673, 11.108, 13.35], [9.662, 8.348, 8.259], [3.749, 14.062, 5.083], [7.437, 11.092, 10.764], [1.007, 4.043, 7.183], [9.351, 0.982, 10.874], [11.353, 8.706, 12.37], [0.95, 6.91, 0.804], [3.449, 9.9, 2.005], [3.385, 4.334, 11.93], [13.626, 10.39, 9.151], [8.209, 8.376, 4.191], [11.877, 4.613, 2.883]], "Te": [[2.755, 1.599, 11.366], [8.216, 5.677, 11.485], [12.876, 12.341, 7.207], [8.208, 1.663, 0.874], [2.315, 13.549, 7.64], [0.425, 5.693, 3.306], [3.008, 7.26, 8.674], [7.27, 1.566, 6.075], [4.178, 13.629, 0.42], [13.603, 1.701, 8.793], [12.978, 3.548, 10.915], [10.253, 2.496, 13.257], [1.477, 13.924, 1.004], [1.763, 12.359, 3.986], [3.73, 7.079, 1.911], [3.873, 2.81, 7.992], [9.438, 3.195, 9.107], [5.634, 11.835, 6.201], [4.794, 12.086, 10.4], [9.131, 10.517, 6.015], [9.153, 5.971, 6.445], [2.278, 6.493, 6.121], [0.071, 8.597, 11.903], [0.975, 5.414, 9.757], [8.597, 12.871, 8.745], [5.536, 8.041, 5.32], [13.314, 1.114, 4.702], [12.142, 12.0, 3.091], [10.632, 0.926, 5.632], [5.658, 4.221, 13.651], [5.654, 0.212, 2.631], [10.902, 10.545, 10.21], [10.742, 6.514, 10.568], [6.955, 8.755, 9.056], [2.212, 2.44, 4.269], [12.072, 12.214, 13.553], [1.759, 3.943, 0.189], [10.671, 8.788, 2.222], [0.457, 9.616, 1.89], [12.925, 7.889, 7.75], [12.676, 2.005, 2.141], [6.745, 10.163, 2.452], [12.557, 13.701, 11.211], [9.593, 12.959, 2.778], [12.317, 4.77, 6.451], [12.675, 8.443, 5.063], [2.088, 9.89, 5.327], [7.811, 7.996, 13.185], [11.607, 5.521, 0.174], [6.316, 5.952, 7.035], [1.15, 12.607, 10.738], [4.514, 3.879, 3.678], [7.559, 5.657, 2.46], [7.626, 13.028, 13.138], [3.932, 10.34, 13.266], [6.486, 1.472, 11.16], [3.856, 7.842, 11.962], [8.78, 3.286, 3.197], [5.896, 3.88, 9.728]]}}, "structure_relaxed_by_dft": {"cubic_cell_side_angstrom": 14.087, "positions_angstrom": {"Ga": [[11.588, 11.036, 5.63], [5.14, 6.668, 13.925], [9.428, 6.957, 1.057], [11.486, 2.824, 7.695], [5.626, 3.467, 5.787]], "Sb": [[0.61, 1.744, 13.082], [3.069, 10.946, 7.951], [8.912, 11.077, 0.886], [5.64, 13.735, 8.253], [0.66, 10.969, 13.347], [9.541, 8.346, 8.344], [4.01, 13.82, 4.931], [7.551, 11.104, 10.558], [1.298, 4.309, 7.232], [9.212, 0.951, 10.517], [11.075, 8.644, 12.281], [1.13, 6.79, 0.801], [3.296, 10.03, 2.189], [3.439, 4.188, 11.891], [13.451, 10.481, 9.18], [8.39, 8.473, 4.237], [11.927, 4.663, 2.675]], "Te": [[2.767, 1.483, 11.246], [7.944, 5.241, 11.951], [12.575, 12.552, 7.487], [8.598, 1.737, 0.485], [2.56, 13.752, 7.602], [0.408, 5.692, 3.293], [3.386, 7.442, 8.788], [6.754, 1.069, 5.688], [4.426, 13.362, 0.111], [13.551, 1.853, 9.029], [13.196, 3.765, 10.984], [10.916, 2.245, 12.984], [1.638, 13.63, 0.729], [1.624, 12.351, 3.94], [3.74, 7.121, 2.085], [3.937, 2.93, 7.83], [9.248, 3.284, 8.914], [5.428, 11.414, 6.403], [4.823, 11.902, 10.454], [9.024, 10.561, 6.09], [9.08, 6.027, 6.507], [2.672, 6.601, 6.156], [13.835, 8.417, 11.951], [1.23, 5.666, 9.777], [8.47, 12.957, 8.518], [5.639, 8.054, 5.043], [13.301, 1.85, 4.682], [11.956, 12.391, 3.414], [10.768, 1.276, 5.706], [5.736, 4.111, 13.694], [5.77, 13.89, 2.497], [10.836, 10.691, 10.329], [10.397, 6.45, 10.557], [6.853, 8.689, 9.094], [2.565, 2.258, 4.367], [12.23, 12.362, 13.964], [2.052, 3.908, 0.318], [10.684, 9.087, 2.089], [0.462, 9.556, 1.897], [12.796, 7.554, 7.739], [12.7, 2.03, 1.976], [6.738, 9.711, 2.195], [12.484, 13.977, 11.691], [9.292, 12.957, 2.962], [12.474, 5.029, 6.386], [12.733, 8.698, 5.183], [1.808, 10.056, 5.43], [7.571, 7.72, 13.307], [11.437, 5.589, 0.041], [6.349, 5.94, 6.846], [0.868, 12.399, 10.618], [4.645, 3.723, 3.385], [7.794, 5.573, 2.615], [7.681, 13.182, 12.939], [3.985, 10.379, 13.451], [6.567, 1.515, 11.267], [3.539, 7.701, 12.153], [8.966, 3.099, 2.899], [5.83, 3.988, 9.621]]}}, "run_times": ["a learned potential's quench at 0.5 K/ps in LAMMPS, 4 melts to a run, 4 runs (400 atoms): 5,976 to 7,506 s each on 4 vCPUs (AMD EPYC).", "a learned potential's quench of 6 small cells in LAMMPS (81 atoms): 213 s on 4 vCPUs (AMD EPYC).", "r²SCAN-D3 relaxation, 6 runs (81 to 82 atoms): 97 to 754 s each on 16 vCPUs (AMD EPYC).", "r²SCAN-D3 single point, 6 runs (81 to 82 atoms): 11 to 35 s each on 16 vCPUs (AMD EPYC, Intel Xeon).", "HSE06 single point, 6 runs (81 to 82 atoms): 33 to 52 s each on 16 vCPUs (AMD EPYC)."]}